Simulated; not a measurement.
{"formula": "YIn2Sn2", "space_group": "Cmcm", "property": "plasma frequency and Fermi velocity", "method": {"name": "r²SCAN", "program": "The DFT code and BoltzTraP2 26.3.1", "known_error": "In our tests on 28 metals, its plasma frequencies missed the measured ones by 13% in the median and were mostly too high, most of all in the magnets Fe and FeSn, at 1.7 and 2.6 times the measured."}, "notes": ["BoltzTraP2 interpolated the bands from 2530 irreducible k-points. The sums over the Fermi surface are at 300 K, without spin–orbit coupling. The plasma frequency is Drude's, unscreened. All electrons are taken to have one mean free path λ, which isn't calculated. Correlations that make electrons heavier are left out.", "The remaining notes are on the crystal's structure and ground state.", "r²SCAN puts grey tin, the reference for Sn, about 0.1 eV per atom too far below white tin, the metal (against the real difference in Mehl et al., arXiv:2010.07168). So a metal's formation energy can be about 0.1 eV too high for each Sn atom, as our fit to measured intermetallics also finds, with a wide scatter. That changes its energy above the hull only where elemental Sn is a competing phase."], "values": {"plasma_frequency_eV": 5.52, "rms_fermi_velocity_1e5_m_per_s": 8.18, "resistivity_times_mean_free_path_1e-16_ohm_m2": 14.1, "lowest_plasma_frequency_eV": 4.14, "highest_plasma_frequency_eV": 6.22, "resistivity_times_mean_free_path_along_best_axis_1e-16_ohm_m2": 11.6, "resistivity_times_mean_free_path_along_worst_axis_1e-16_ohm_m2": 23.1}, "structure": {"cell": {"a": 4.383, "b": 27, "c": 4.395}, "sites": [["Y", "4c", 0, 0.1564, 0.25], ["In", "4c", 0, 0.5484, 0.25], ["In", "4c", 0, 0.9454, 0.25], ["Sn", "4c", 0, 0.358, 0.25], ["Sn", "4c", 0, 0.7501, 0.25]], "relaxed_in": "r²SCAN", "starting_structure": "a calculated one from the Alexandria database"}, "ground_state": {"method": "r²SCAN", "program": "dft", "energy_above_hull_meV_per_atom": 77, "magnetic_order": "none"}, "notes_on_the_results": {"notes": ["The plasma frequency is 6.22 eV along a, 5.96 along c and 4.14 along b, with a root mean square of 5.52. On their own k-mesh, these sums have 0.45 states per eV and atom at the Fermi level.", "The resistivity times λ is 11.6 × 10⁻¹⁶ Ω m² along a, 12.0 along c and 23.1 along b, with a harmonic mean of 14.1."]}, "run_times": {"this_property": ["r²SCAN single point with band energies, 10 runs (10 atoms, 243 k-points): from 8 s (bands at 85 k-points) to 31 s (bands at 1,265 k-points) on 16 vCPUs (AMD EPYC), summing to 3.4 min.", "BoltzTraP2, band interpolation and Boltzmann transport, 5 runs (10 atoms): from 5 s (7 bands, 160 irreducible k-points) to 39 s (7 bands, 2,530 irreducible k-points) on 4 vCPUs (AMD EPYC), summing to 70 s.", "Together these used 59 vCPU-minutes."]}}